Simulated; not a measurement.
{"formula": "Ti2Ni3Ir3", "space_group": "Pmmm", "property": "Bader charges", "method": {"name": "r²SCAN, with Bader's analysis of the density", "program": "our DFT code", "known_error": "In our tests on over 100 crystals, our DFT code's and VASP's mean charges of an element differed by 0.01 e in the median, and by about 0.3 e at most, in perchlorates, where our DFT code's match a calculation with all the electrons."}, "notes": ["Sites are numbered by element in the order of the structure's list, and are given only where an element's atoms differ by 0.05 e or more.", "A Bader charge is not an oxidation state: in a salt it's usually smaller, and in an alloy it also counts how the atoms share the space.", "Our own script averages the atoms' charges, and gives any maximum of the density on a bond between two like atoms of a non-metal or metalloid to those atoms.", "Electrons between the atoms, as in an electride, count as an atom's unless the density has a maximum there.", "The values leave out spin–orbit coupling."], "caution": "The crystal's structure or ground state is in some doubt; see the notes after the results.", "structure": {"cell": {"a": 3.636, "b": 3.762, "c": 7.576}, "sites": [["Ti", "2q", 0, 0, 0.2477], ["Ni", "1b", 0.5, 0, 0], ["Ni", "1e", 0, 0.5, 0], ["Ni", "1g", 0, 0.5, 0.5], ["Ir", "1d", 0.5, 0, 0.5], ["Ir", "2t", 0.5, 0.5, 0.2409]], "relaxed_in": "r²SCAN", "starting_structure": "a calculated one from the Alexandria database"}, "values": {"mean_charges_e": {"Ti": 1.57, "Ni": -0.14, "Ir": -0.9}, "charges_of_unlike_sites_e": {"Ni1": -0.24, "Ni2": -0.17, "Ni3": -0.02, "Ir1": -0.8, "Ir2": -0.95}, "mean_basin_volumes_Å3": {"Ti": 8.5, "Ni": 11.4, "Ir": 17.5}}, "ground_state": {"method": "r²SCAN", "program": "our DFT code", "energy_above_hull_meV_per_atom": 12, "magnetic_order": "ferromagnetic"}, "notes_on_the_results": {"notes": ["The remaining notes are on the crystal's structure and ground state.", "DFT often gives a metal weak moments that the real one lacks, so this one's may not be real."]}, "run_times": {"this_property": ["Our DFT code, r²SCAN single point with Bader charges (8 atoms, 880 k-points, spin-polarised): 48 s on 16 vCPUs (AMD EPYC)."]}}